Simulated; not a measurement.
{"material": "A free film of non-polar orthorhombic (Pbcn) Hf0.5Zr0.5O2 with (111) faces, 4 layers of cations thick, at its crystal's own lattice, bare", "series": ["A free film of Hf0.5Zr0.5O2 with faces that come from the fluorite cube's {111}, 4 layers of cations thick, at its crystal's own lattice, bare. What changes is the phase and its face.", "A free film of non-polar orthorhombic (Pbcn) Hf0.5Zr0.5O2 with (111) faces, at its crystal's own lattice, bare. What changes is the thickness.", "A free film of a compound in the phase non-polar orthorhombic (Pbcn) with (111) faces, 4 layers of cations thick, at its crystal's own lattice, bare. What changes is the compound."], "method": "Plane-wave PAW DFT in VASP 6.6.1, with static nuclei and a 600 eV cutoff, on a neutral periodic film of Hf8Zr8O32 with 14 Å of vacuum and a dipole correction. It was cut from the crystal's r²SCAN+rVV10 structure (indexed on a cell of 4.949, 5.694 and 5.209 Å at 90.0°, 90.0° and 90.0°), with a face of 7.185 × 7.545 Å at 116.9°. Hf and Zr fill alternate planes, which cross the film. Energies are on a 1×2 k-mesh that is shifted off Γ. Levels are on a 2×2 one with Γ, which can miss a band's edge, and so are HSE06's energies, as differences from r²SCAN+rVV10's. One-shot HSE06 is HSE06's energy and levels on r²SCAN+rVV10's orbitals, without self-consistency. There is no vibrational energy, substrate or electrode. The learned potential PET-MAD, with an electrostatic term of ours, relaxed 544 arrangements of a face on 1 cut between the layers of cations, with the inside held, and then 29 whole films. It also relaxed 17 starts made from the forms that like films take at another thickness or strain, in a smaller cell or in a like compound, or from its own with Hf and Zr exchanged. With steps from PET-MAD, r²SCAN+rVV10 relaxed 6 structures, and this is the lowest that keeps the phase. The others ended -1.34, -1.34, -1.34, -1.34 and -1.34 eV from it. No larger cell was searched, and no other phase unless this film or a like one fell into it. Every atom was free, with no symmetry. The other functionals' values are single points on that structure and on its crystal's. Quantum ESPRESSO's are from its version 7.5, on PseudoDojo's norm-conserving files at 90 Ry. By our own marks, a film keeps its phase if at most a twentieth of its middle layers' bonds break, as few are new, and as vectors they lie within 0.35 Å of the crystal's on average. A bond that moves by over 1.2 Å counts as broken.", "known_errors": ["r²SCAN+rVV10's bare surface energies, as means over Wulff shapes, against 17 measured on oxides, nearly all by calorimetry on powders: 28% off on average (our mark is 25%), and 7 are too large in size; the changes between them are 79% off (mark 50%), and 37 of 49 go the right way. This missed our marks. The measurements disagree too: monoclinic ZrO2 has 3.45 J/m² by its heat of solution (Radha et al., 2009), and 1.93 by that of adsorbing water (Drazin and Castro, 2015).", "r²SCAN+rVV10's shifts of the outer atoms, against 18 from diffraction on TiO2, Al2O3, MgO and ZnO: 64% off on average (our mark is 40%), and 12 are too large in size; 16 of 18 have the right sign. This missed our marks.", "The crystals' ionisation energies in HSE06, one-shot or self-consistent, against 9 from photoemission on oxides and GaN: 7% off on average (our mark is 10%), and 3 are too large in size; the changes between them are 71% off (mark 50%), and 24 of 27 go the right way. This missed our marks.", "A search with twice the effort, from another seed, found a lower form, by over 0.02 J/m², in 0 of 40 bare films that keep their phase. The largest gain was 0.00 J/m², or 0% of their mean surface energy.", "The records give the forms so found, but a film with no such start may have missed as much.", "In PBEsol, Quantum ESPRESSO's energies for each area differ from VASP's by 1.1% on average, in 82 of our bare films.", "On average over the 306 of our bare Hf0.5Zr0.5O2 films that had both, one-shot HSE06 differs from self-consistent HSE06 by 0.2% in the energy for each area, +0.05 eV (+0.6%) in the ionisation energy and +0.13 eV (+2.4%) in the gap."], "doubts": ["Some of these results are doubtful; see the notes after them."], "thickness_at_the_crystal's_density_nm": 1.21, "r²SCAN+rVV10_phase": "Of the 66 bonds that its middle has as cut, it has broken 0, and it has made 0 new. As vectors they lie 0.10 Å from the crystal's. The coordination there is 5.8. So it keeps its phase. It is only metastable, as another film that was found lies 1.34 eV a cell (84 meV per cation) lower in r²SCAN+rVV10, at the same lattice. Of the 66 bonds that that one's middle has as cut, it has broken 0, and it has made 10 new. As vectors they lie 0.46 Å from the crystal's. The coordination there is 6.6. So it has left its phase, as it was cut. Of the compound's crystals that we calculated, each turned and strained to fit, the nearest to its middle is monoclinic (P2₁/c), with the atoms a root-mean-square 0.12 Å off, and the next is non-polar orthorhombic (Pbcn), at 0.39 Å.", "energies": {"about": "The film's energy over that of its crystal, for the area of its two faces, so it's their mean.", "surface_energy_J_per_m2": {"r²SCAN+rVV10": 1.614, "r²SCAN": 1.403, "PBEsol": 1.302, "LDA": 1.506, "one-shot HSE06": 1.291, "PBEsol in Quantum ESPRESSO": 1.31, "spread_as_percent_of_the_main_value": 20}, "the_compound's_usual_phase": "monoclinic (P2₁/c)", "the_film's_energy_over_that_phase's_crystal_meV_per_cation": {"r²SCAN+rVV10": 740.7, "r²SCAN": 636.8, "PBEsol": 637.6, "LDA": 762.5, "one-shot HSE06": 569.2}, "its_own_crystal's_part_of_that_meV_per_cation": {"r²SCAN+rVV10": 131.9, "r²SCAN": 107.4, "PBEsol": 146.2, "LDA": 194.4, "one-shot HSE06": 82.2}}, "r²SCAN+rVV10_stress": {"about": "The film's stress beyond its crystal's, as the mean of its two faces. It's positive where a face would shrink, and x is along the cell's first axis.", "surface_stress_N_per_m": {"xx": 1.82, "yy": 1.65, "xy": -0.58}}, "levels_eV": {"the_top's_vacuum_over_the_bottom's": {"r²SCAN+rVV10": 0.12, "r²SCAN": 0.12, "PBEsol": 0.11, "LDA": 0.11}, "about_the_edges": "Against the vacuum beside each face. The film's own edges are its last filled and first empty levels, wherever in the film they lie. The crystal's edges are those of the bulk, placed by the mean potential at the middle layers' cations, so they leave out surface states and confinement.", "the_film's_own_edges": {"r²SCAN+rVV10": {"top": {"ionisation_energy": 7.04, "electron_affinity": 2.74}, "bottom": {"ionisation_energy": 6.92, "electron_affinity": 2.62}, "gap": 4.3}, "one-shot HSE06": {"top": {"ionisation_energy": 7.79, "electron_affinity": 2.29}, "bottom": {"ionisation_energy": 7.67, "electron_affinity": 2.17}, "gap": 5.5}}, "the_crystal's_edges": {"r²SCAN+rVV10": {"top": {"ionisation_energy": 7.77, "electron_affinity": 2.6}, "bottom": {"ionisation_energy": 7.65, "electron_affinity": 2.48}, "gap": 5.18}, "one-shot HSE06": {"top": {"ionisation_energy": 8.53, "electron_affinity": 2.14}, "bottom": {"ionisation_energy": 8.4, "electron_affinity": 2.02}, "gap": 6.39}}}, "r²SCAN+rVV10_structure": {"about": "Coordinations are Hoppe's effective ones, with their weighted bond lengths. An anion's charge is Bader's, with its hydrogens'. A face's anions are those down to 1.2 Å under its outer layer of cations.", "space_group_within_0.05_A": "P1", "its_cut_leaves_two_like_faces": true, "the_crystal": {"coordination": 5.8, "bond_A": 2.089, "bader_charge_e": 2.68, "anions": ["8 O on 3 cations at 2.10 Å, -1.34 e"]}, "layers_of_cations_from_the_top": {"coordination": [4.9, 5.8, 5.8, 4.9], "bond_A": [2.053, 2.086, 2.087, 2.058], "bader_charge_e": [2.62, 2.68, 2.68, 2.63]}, "spacings_between_them_A": [3.032, 3.046, 3.028], "their_changes_from_the_crystal's_percent": [-0.1, 0.3, -0.2], "each_face's_anions_and_any_foreign_ones_inside": {"top": ["3 O on 2 cations at 1.98 Å, -1.26 e", "4 O on 3 cations at 2.13 Å, -1.36 e"], "bottom": ["3 O on 2 cations at 1.99 Å, -1.27 e", "4 O on 3 cations at 2.13 Å, -1.35 e"]}, "cell_A": [[7.185, 0.0, 0.0], [-3.409, 6.73, 0.0], [0.0, 0.0, 25.4]], "fractional_positions": {"O": "0.1075 0.3598 0.7239; 0.7266 0.3867 0.7136; 0.5612 0.6964 0.7091; 0.1410 0.7600 0.6899; 0.9537 0.9847 0.6796; 0.5313 0.0408 0.6497; 0.3696 0.3499 0.6426; 0.9894 0.3884 0.6275; 0.7703 0.6413 0.6064; 0.3865 0.6703 0.5962; 0.2064 0.9787 0.5884; 0.8018 0.0361 0.5643; 0.6165 0.2699 0.5533; 0.1968 0.3251 0.5293; 0.0307 0.6353 0.5226; 0.6440 0.6636 0.5087; 0.4304 0.9259 0.4881; 0.0427 0.9490 0.4752; 0.8800 0.2669 0.4680; 0.4658 0.3208 0.4442; 0.2812 0.5530 0.4319; 0.8665 0.6114 0.4070; 0.6870 0.9173 0.4020; 0.3041 0.9530 0.3916; 0.0871 0.2014 0.3701; 0.7003 0.2378 0.3565; 0.5449 0.5531 0.3464; 0.1290 0.6117 0.3215; 0.9391 0.8315 0.3052; 0.5086 0.9006 0.2877; 0.3438 0.2064 0.2852; 0.9618 0.2450 0.2761", "Zr": "0.8394 0.2043 0.6865; 0.8013 0.6563 0.6855; 0.4846 0.9472 0.5690; 0.4748 0.4486 0.5675; 0.1466 0.2302 0.4482; 0.1493 0.7340 0.4480; 0.8162 0.5221 0.3305; 0.7871 0.0123 0.3201", "Hf": "0.2825 0.5759 0.6762; 0.2571 0.0582 0.6637; 0.9308 0.3529 0.5495; 0.9229 0.8452 0.5484; 0.6005 0.1348 0.4307; 0.5951 0.6379 0.4277; 0.2370 0.3888 0.3137; 0.2675 0.9359 0.3136"}}, "notes_on_the_results": {"doubts": ["Any faces with which it leaves its phase are passed over, so its faces needn't be those that it has at other thicknesses.", "No barrier towards the lower film was calculated, so this one may only rest on a shoulder on the way there."]}, "run_times": ["a search of the faces with the learned potential PET-MAD, 2 runs (48 atoms): 326 to 687 s each on 16 vCPUs (AMD EPYC).", "relaxations with the learned potential PET-MAD, 2 runs (48 atoms): 64 to 68 s each on 8 vCPUs (Intel Xeon).", "a film's PBEsol single point in Quantum ESPRESSO (48 atoms): 588 s on 16 vCPUs (Intel Xeon).", "a crystal's PBEsol single point in Quantum ESPRESSO (12 atoms): 59 s on 8 vCPUs (Intel Xeon)."]}